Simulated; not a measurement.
{"formula": "Cr3B7O13Br", "space_group": "F-43c", "property": "electric field gradients and quadrupole couplings", "method": {"name": "r²SCAN+U (U = 1 eV on Cr)", "program": "dft", "known_error": "In our tests on 74 crystals, none a known magnet or with a U, 83 quadrupole couplings lay typically 10% from the measured ones, but small ones can be far off, and in four salts with nearly degenerate d orbitals Fe's Mössbauer splittings were mostly 1.6 to 3 times too large."}, "notes": ["The gradients are for atoms at rest. Vzz is the tensor's principal value of largest size. A coupling is the size of eQVzz/h, for the isotope's tabulated quadrupole moment Q (Stone, IAEA, INDC(NDS)-0833, 2021). A site's number counts its element's sites in the structure's order.", "The gradients are those of the magnetic state, whose order, uneven filling of the orbitals or slight distortion can give a site a gradient or an asymmetry that the structure's symmetry forbids. Where it makes a site's atoms differ, the largest is given. An NQR line leaves out the hyperfine field of that order, which would split it.", "The remaining notes are on the crystal's structure and ground state.", "In our tests on oxides, the gap in r²SCAN with a U missed measured ones by 0.5 eV on average, and was about as often too wide as too narrow.", "r²SCAN+U can choose the wrong magnetic order, or give one to a crystal that really has none."], "caution": "The crystal's structure or ground state is in some doubt; see the notes after the results.", "structure": {"cell": {"a": 12.141}, "sites": [["Cr", "24c", 0, 0.25, 0.25], ["B", "24d", 0.25, 0, 0], ["B", "32e", 0.0799, 0.0799, 0.0799], ["O", "8a", 0, 0, 0], ["O", "96h", 0.0191, 0.0963, 0.1797], ["Br", "8b", 0.25, 0.25, 0.25]], "relaxed_in": "r²SCAN+U (U = 1 eV on Cr)", "starting_structure": "a measured one from the Crystallography Open Database"}, "values": {"sites": {"Cr": {"Vzz_1e21_V_per_m2": -3.94, "asymmetry": 0.0, "isotope": "53Cr", "quadrupole_coupling_size_MHz": 14.3, "highest_NQR_line_MHz": 7.14}, "B1": {"Vzz_1e21_V_per_m2": -0.136, "asymmetry": 0.0, "Vzz_axis": "along ⟨100⟩", "isotope": "11B", "quadrupole_coupling_size_MHz": 0.133, "highest_NQR_line_MHz": 0.067}, "B2": {"Vzz_1e21_V_per_m2": 1.34, "asymmetry": 0.0, "Vzz_axis": "along ⟨111⟩", "isotope": "11B", "quadrupole_coupling_size_MHz": 1.32, "highest_NQR_line_MHz": 0.659}, "O1": {"Vzz_1e21_V_per_m2": 0.0}, "O2": {"Vzz_1e21_V_per_m2": -9.94, "asymmetry": 0.61, "isotope": "17O", "quadrupole_coupling_size_MHz": 6.15, "highest_NQR_line_MHz": 1.73}, "Br": {"Vzz_1e21_V_per_m2": -0.034, "asymmetry": 0.0, "isotope": "79Br", "quadrupole_coupling_size_MHz": 0.256, "highest_NQR_line_MHz": 0.128}}}, "ground_state": {"method": "r²SCAN+U", "program": "dft", "energy_above_hull_meV_per_atom": 0, "magnetic_order": "antiferromagnetic"}, "notes_on_the_results": {"notes": ["By Löwdin's projections, B1's p orbital along the axis of Vzz holds 0.58 electrons, and the two across it 0.59 each on average; B2's p orbital along the axis of Vzz holds 0.56 electrons, and the two across it 0.59 each on average. These counts move charge from anions to cations, so they compare only between sites with like neighbours, and to about 0.03 electron. In our tests an imbalance of under 0.2 electron followed the gradient poorly.", "The remaining notes are on the crystal's structure and ground state.", "The lowest calculated mixture of competing phases rests on the fitted energy of Cr, with which that metal's compounds are usually off by 0.1 eV for each of its atoms, and seldom by over 0.3. Alloys and other metal-rich compounds of Cr are left out in r²SCAN+U, and one of them might lower the mixture.", "The electrons with a U may settle in several states, and this is the lowest that a search found in this cell."]}, "run_times": {"this_property": ["r²SCAN+U single point with electric field gradients (48 atoms, 5×5×5 k-mesh, spin-polarised): 90 s on 16 vCPUs (AMD EPYC).", "r²SCAN+U single point (48 atoms, 5×5×5 k-mesh, spin-polarised): 1.8 min on 16 vCPUs (AMD EPYC).", "Together these used 53 vCPU-minutes."]}}